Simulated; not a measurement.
{"formula": "MgRhSi2", "space_group": "Cmcm", "property": "relaxed structure and formation energy", "method": {"name": "r²SCAN", "program": "dft", "known_error": "On alloys and other crystals with few anions or none in our tests, it missed measured formation enthalpies by 0.05 eV per atom and volumes by 1.5% on average. Its competing phases and elements may have used any of our builds. Put on one zero, their energies agreed within 0.13 meV per atom in nine of ten, but about one magnetic run in fifty ended in another state."}, "notes": ["A learned potential took the relaxation's first steps, and DFT finished it. No distortion of lower symmetry was looked for, except any that an order of spins or orbitals brings, so the crystal may be unstable against one.", "The hull is built from a list of measured and predicted phases of these elements, in the same method. Most of those were relaxed by a learned potential and then loosely by DFT, which in a few left the potential's cell as it was.", "In our tests the cohesive energies of 22 transition metals missed by 0.4 eV per atom on average, and a compound carries its elements' errors in proportion.", "The states at the Fermi level are averaged over about 0.1 eV.", "The formation energy is relative to hcp Mg, fcc Rh and diamond Si.", "Our list of phases has no other structure of this formula, so none was compared."], "values": {"formation_energy_eV_per_atom": -0.519, "energy_above_hull_meV_per_atom": 40, "cohesive_energy_eV_per_atom": 4.64, "band_gap_eV": 0.0, "states_at_fermi_level_per_eV_per_atom": 0.28, "unenhanced_sommerfeld_coefficient_mJ_per_K2_per_mol_of_atoms": 0.66, "density_g_per_cm3": 5.04, "volume_Å3_per_atom": 15.1, "magnetic_order": "none", "dimensions_of_bonding": 3, "is_polar": false, "nearest_neighbours_Å": {"Rh–Si": 2.47, "Mg–Rh": 2.53}, "neighbours": {"Mg": "3 Rh (1 at 2.53 and 2 at 2.69 Å) and 10 Si (4 at 2.90, 2 at 2.98 and 4 at 3.06 Å)", "Rh": "6 Si (2 at 2.47 and 4 at 2.48 Å) and 3 Mg (1 at 2.53 and 2 at 2.69 Å)", "Si": "3 Rh (1 at 2.47 and 2 at 2.48 Å), 3 Si (1 at 2.63 and 2 at 2.74 Å) and 5 Mg (2 at 2.90, 1 at 2.98 and 2 at 3.06 Å) [1 more Si at 3.01 Å]"}, "shortest_distances_of_other_pairs_Å": {"Mg–Mg": 3.74, "Rh–Rh": 3.74}, "lowest_mixture_of_other_formulas": [{"formula": "MgRhSi", "space_group": "Pnma", "share_of_atoms": 0.75, "formation_energy_eV_per_atom": -0.745, "structure_is_from": "OQMD"}, {"formula": "Si", "share_of_atoms": 0.25}], "energy_above_that_mixture_meV_per_atom": 40}, "structure": {"cell": {"a": 3.735, "b": 8.938, "c": 7.235}, "sites": [["Mg", "4c", 0, 0.0692, 0.25], ["Rh", "4c", 0, 0.7857, 0.25], ["Si", "8f", 0, 0.3566, 0.0422]], "relaxed_in": "r²SCAN", "before_relaxation": {"source": "a calculated one from the Alexandria database", "space_group": "Cmcm", "cell": {"a": 3.795, "b": 8.997, "c": 7.204}, "sites": [["Mg", "4c", 0, 0.071, 0.25], ["Rh", "4c", 0, 0.7869, 0.25], ["Si", "8f", 0, 0.3585, 0.0434]]}}, "notes_on_the_results": {"notes": ["The relaxed crystal is itself among the listed phases, one from Alexandria.", "No moments survive from a start with parallel spins."]}, "run_times": {"relaxation_and_ground_state": ["The learned potential PET-MAD, first guess at the structure, which DFT may not use (8 atoms): 11 s on 4 vCPUs (AMD EPYC).", "r²SCAN single point, 4 runs (8 atoms): from 8 s (80 k-points, spin-polarised) to 15 s (800 k-points) on 4 vCPUs (AMD EPYC), summing to 46 s.", "r²SCAN relaxation, 2 runs (8 atoms): 9 s (400 k-points, 7 steps) and 12 s (800 k-points, 5 steps) on 16 vCPUs (AMD EPYC).", "r²SCAN single point with band energies (8 atoms, 432 k-points, bands at 327 k-points): 9 s on 16 vCPUs (AMD EPYC).", "Together these used 12 vCPU-minutes."]}}